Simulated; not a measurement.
{"formula": "Sr2Au3Ga4Al", "space_group": "P-4m2", "property": "plasma frequency and Fermi velocity", "method": {"name": "r²SCAN", "program": "The DFT code and BoltzTraP2 26.3.1", "known_error": "In our tests on 28 metals, its plasma frequencies missed the measured ones by 13% in the median and were mostly too high, most of all in the magnets Fe and FeSn, at 1.7 and 2.6 times the measured."}, "notes": ["BoltzTraP2 interpolated the bands from 616 irreducible k-points. The sums over the Fermi surface are at 300 K, without spin–orbit coupling. The plasma frequency is Drude's, unscreened. All electrons are taken to have one mean free path λ, which isn't calculated. Correlations that make electrons heavier are left out."], "structure": {"cell": {"a": 4.375, "c": 11.037}, "sites": [["Sr", "2g", 0, 0.5, 0.2515], ["Au", "1a", 0, 0, 0], ["Au", "2g", 0, 0.5, 0.6304], ["Ga", "1c", 0.5, 0.5, 0.5], ["Ga", "1d", 0, 0, 0.5], ["Ga", "2g", 0, 0.5, 0.8645], ["Al", "1b", 0.5, 0.5, 0]], "relaxed_in": "r²SCAN", "starting_structure": "a calculated one from the Alexandria database"}, "values": {"plasma_frequency_eV": 5.2, "rms_fermi_velocity_1e5_m_per_s": 7.58, "resistivity_times_mean_free_path_1e-16_ohm_m2": 14.2, "lowest_plasma_frequency_eV": 4.04, "highest_plasma_frequency_eV": 5.7, "resistivity_times_mean_free_path_along_best_axis_1e-16_ohm_m2": 11.5, "resistivity_times_mean_free_path_along_worst_axis_1e-16_ohm_m2": 26.5}, "ground_state": {"method": "r²SCAN", "program": "dft", "energy_above_hull_meV_per_atom": 29, "magnetic_order": "none"}, "notes_on_the_results": {"notes": ["The plasma frequency is 5.70 eV in the ab plane and 4.04 along c, with a root mean square of 5.20. On their own k-mesh, these sums have 0.38 states per eV and atom at the Fermi level.", "The resistivity times λ is 11.5 × 10⁻¹⁶ Ω m² in the ab plane and 26.5 along c, with a harmonic mean of 14.2."]}, "run_times": {"this_property": ["r²SCAN single point with band energies (10 atoms, 200 k-points, bands at 50 k-points): 30 s on 4 vCPUs (AMD EPYC).", "r²SCAN single point with band energies, 6 runs (10 atoms, 200 k-points): from 15 s (bands at 105 k-points) to 48 s (bands at 320 k-points) on 16 vCPUs (AMD EPYC), summing to 3.0 min.", "BoltzTraP2, band interpolation and Boltzmann transport, 4 runs (10 atoms, 7 bands): from 5 s (50 irreducible k-points) to 9 s (616 irreducible k-points) on 4 vCPUs (AMD EPYC), summing to 27 s.", "Together these used 53 vCPU-minutes."]}}